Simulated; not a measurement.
{"formula": "BiNiSbO6", "space_group": "P4_2nm", "property": "lattice thermal conductivity", "of": {"temperature_K": 600}, "method": {"name": "the phonons' Boltzmann equation with three-phonon, four-phonon and isotope scattering but none by spins, and wave-like tunnelling between branches, on forces from r²SCAN+U", "program": "The DFT code, phono3py 4.13 and FourPhonon 1.3, with our own scripts for the force constants", "known_error": "In our test of r²SCAN near 300 K on 44 crystals that are bonded in three dimensions, it lay typically 13% above single crystals' measured values and 50% above polycrystals', and one in ten was off by a factor of 2. None of those was a metal or a magnet, or held hydrogen."}, "notes": ["Bi and Sb are ordered here on sites with like surroundings, over which a real sample may mix them at random. The conductivity is the ordered model's. Scattering by disorder is left out, so the disordered alloy's may be several times lower, above all where it mixes unlike masses.", "The conductivity is a mean over directions, for the perfect lattice as it is at 0 K, whether or not that survives to this temperature.", "The strongest bonds set the cubic forces' share, which says little of a loosely held atom.", "The carriers' medians are weighted by the heat that each mode carries, and that of the free path needn't be the product of the other two. These medians follow whichever modes still carry the heat, so more scattering can raise them.", "Branches are counted from the lowest at each wavevector.", "The phonons' mesh has 405 wavevectors, and a listed mode's share of the heat is that of all its equivalent wavevectors together. The modes nearest Γ also stand for the longer waves that the mesh misses, so their shares, and those of the lowest frequencies, depend on the mesh.", "Tunnelling between branches is in the conductivity, and is left out of the shares of the heat and of the medians.", "The heat capacity and the diffusivity too are the vibrations' alone.", "Wavevectors q are in the reciprocal axes of the conventional cell.", "The vibrations are calculated without spin–orbit coupling, which can shift them with such heavy atoms.", "The remaining notes are on the crystal's structure and ground state.", "In our tests on oxides of divalent Mn or Ni, the gap in r²SCAN with a U was mostly too narrow, by up to 1.8 eV.", "r²SCAN+U can choose the wrong magnetic order, or give one to a crystal that really has none."], "caution": "Some of these results are doubtful; see the notes after them.", "values": {"conductivity_W_per_m_K": 6.9, "conductivity_by_axis_W_per_m_K": {"a": 6.7, "b": 6.7, "c": 7.3}, "isotopically_pure_conductivity_W_per_m_K": 6.9, "conductivity_in_100_nm_grains_W_per_m_K": 4.9, "conductivity_by_axis_within_one_100_nm_grain_W_per_m_K": {"a": 4.9, "b": 4.9, "c": 4.7}, "frequency_below_which_heat_is_carried_in_100_nm_grains_cm-1": {"50%": 83, "90%": 212}, "percent_of_heat_by_the_lowest_three_branches_in_100_nm_grains": 59, "lattice_thermal_diffusivity_mm2_per_s": 2.2, "isochoric_heat_capacity_MJ_per_m3_K": 3.22, "heat_carriers": {"median_free_path_nm": 32, "median_speed_km_per_s": 3.1, "median_lifetime_ps": 9.1, "percent_of_heat_capacity_that_carries_half_the_heat": 0.9}, "frequency_below_which_heat_is_carried_cm-1": {"50%": 68, "90%": 168}, "percent_of_heat_by_frequency_cm-1": {"0 to 50": 31, "50 to 75": 23, "75 to 100": 19, "100 to 125": 12, "125 to 150": 4, "150 to 175": 2, "175 to 200": 2, "200 to 225": 2, "225 to 250": 2, "over 250": 4}, "percent_of_heat_by_branch": {"1": 29, "2": 19, "3": 20, "4": 6, "5": 9, "6": 2, "7 to 54": 14}, "modes_that_carry_the_most_heat": [{"branch": 3, "at": "q = (1/9, 0, 1/5)", "equivalent_wavevectors": 8, "frequency_cm-1": 64, "speed_km_per_s": 6.0, "lifetime_ps": 15, "percent_of_heat": 5.1}, {"branch": 3, "at": "q = (0, 0, 1/5)", "equivalent_wavevectors": 2, "frequency_cm-1": 49, "speed_km_per_s": 6.8, "lifetime_ps": 34, "percent_of_heat": 3.8}, {"branch": 3, "at": "q = (1/9, 0, 0)", "equivalent_wavevectors": 4, "frequency_cm-1": 41, "speed_km_per_s": 5.2, "lifetime_ps": 23, "percent_of_heat": 3.5}, {"branch": 1, "at": "q = (1/9, 0, 0)", "equivalent_wavevectors": 4, "frequency_cm-1": 25, "speed_km_per_s": 3.2, "lifetime_ps": 58, "percent_of_heat": 3.4}, {"branch": 1, "at": "q = (1/9, 0, 1/5)", "equivalent_wavevectors": 8, "frequency_cm-1": 33, "speed_km_per_s": 3.1, "lifetime_ps": 31, "percent_of_heat": 2.8}, {"branch": 1, "at": "q = (1/9, 1/9, 1/5)", "equivalent_wavevectors": 8, "frequency_cm-1": 33, "speed_km_per_s": 2.7, "lifetime_ps": 36, "percent_of_heat": 2.2}, {"branch": 1, "at": "q = (2/9, 1/9, 1/5)", "equivalent_wavevectors": 16, "frequency_cm-1": 52, "speed_km_per_s": 3.4, "lifetime_ps": 14, "percent_of_heat": 2.2}, {"branch": 2, "at": "q = (1/9, 0, 1/5)", "equivalent_wavevectors": 8, "frequency_cm-1": 42, "speed_km_per_s": 4.1, "lifetime_ps": 14, "percent_of_heat": 2.1}], "heat_capacity_weighted_anharmonic_linewidth_percent_of_frequency": 2.4, "cubic_forces_at_classical_thermal_displacements_percent_of_harmonic": 20, "four_phonon_percent_of_heat_carrying_phonons_scattering": 8, "tunnelling_percent_of_conductivity": 6}, "structure": {"cell": {"a": 4.747, "c": 9.491}, "sites": [["Bi", "2a", 0, 0, 0], ["Ni", "2a", 0, 0, 0.3317], ["Sb", "2a", 0, 0, 0.6653], ["O", "4c", 0.1871, 0.1871, 0.5035], ["O", "4c", 0.1943, 0.1943, 0.8246], ["O", "4c", 0.2021, 0.2021, 0.1684]], "relaxed_in": "r²SCAN+U (U = 2.4 eV on Ni)", "starting_structure": "a calculated one from the Alexandria database"}, "ground_state": {"method": "r²SCAN+U", "program": "dft", "energy_above_hull_meV_per_atom": 17, "magnetic_order": "antiferromagnetic"}, "notes_on_the_results": {"notes": ["The force constants were fitted to the forces in 40 randomly displaced supercells, without the long-range forces of Born charges, which couldn't be calculated.", "The forces are those of the antiferromagnetic state that was calculated, at 0 K. Its spins then have less symmetry than the crystal, so the fit averages the force constants over their domains, and misses the harmonic forces by 1.6%. Heat that the spins carry is left out, and so is their scattering of phonons. That scattering would lower the lattice's part, above all where the spins are disordered. In our test at 300 K, MnF₂, MnO and MnTe, and NiO and Fe₂O₃ with a U, came out at 0.7 to 1.4 times their measured conductivities, but Cr₂O₃ at 3.4 times.", "The conductivity would be 9% higher without four-phonon scattering, and unchanged in the relaxation-time approximation.", "Our own correction for the longest sound waves, which phono3py's mesh samples poorly, gives 13% of the conductivity.", "The grains' walls are taken to scatter every phonon. The conductivity in grains includes 0.42 W/(m K) of tunnelling, which was calculated again with the walls' scattering added to the modes' widths. The values by axis within one grain include tunnelling.", "Tunnelling isn't calculated again for the mean values without four-phonon scattering and with one isotope of each element, but is held at 0.41 W/(m K).", "By the fitted force constants, the lowest optical mode at Γ is 81 cm⁻¹, moving the atoms mostly perpendicular to c, with 71% of its kinetic energy on Bi and 22% on Sb; and the lowest mode of the waves that double the cell, at Z, is 53 cm⁻¹, moving the atoms mostly perpendicular to c, with 54% of its kinetic energy on Bi, 23% on Sb and 14% on O. A mode can be low because its atoms are heavy, so these shares needn't show which atom is held most loosely.", "A separate calculation of its harmonic spectrum, by frozen waves, found no imaginary mode at its own wavevectors.", "The remaining notes are on the crystal's structure and ground state.", "The ground state's band edges weren't searched for again with spin–orbit coupling, so its gap with that may be too wide."]}, "run_times": {"this_property": ["Drawing of randomly displaced supercells: 4 s on 4 vCPUs (AMD EPYC).", "r²SCAN+U single point, 44 runs (spin-polarised): from 42 s (144 atoms, 4 k-points) to 4.5 min (180 atoms, 2×2×2 k-mesh) on 16 vCPUs, summing to 85 min.", "PBEsol+U single point, 2 runs (36 atoms, 24 k-points, spin-polarised): 29 to 42 s each on 4 vCPUs (AMD EPYC).", "PBEsol+U single point (36 atoms, 224 k-points, spin-polarised): 74 s on 16 vCPUs (AMD EPYC).", "PBEsol+U search for the lowest filling of the orbitals (36 atoms, 12 k-points, spin-polarised, light settings): 40 s on 4 vCPUs (AMD EPYC).", "PBEsol+U relaxation, 2 runs (36 atoms, spin-polarised): 43 s (90 k-points, 2 steps) and 45 s (54 k-points, 6 steps) on 16 vCPUs (AMD EPYC).", "PBEsol+U single point with band energies, 2 runs (36 atoms, 224 k-points, spin-polarised): 66 s (bands at 5 k-points) and 3.2 min (bands at 175 k-points) on 16 vCPUs (AMD EPYC).", "phono3py and FourPhonon, phonon Boltzmann transport with three-phonon scattering and randomly sampled four-phonon processes, after a fit of force constants to given forces (18 atoms, 405 three-phonon q-points): 2.3 min on 16 vCPUs (AMD EPYC).", "Together these used 25 vCPU-hours."]}}